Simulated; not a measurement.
{"material": "amorphous SiO₂/largely crystalline HfO₂ with an oxide layer of 75% V and 25% Ge", "family": "dipole layers between amorphous silica and largely crystalline hafnia", "design": {"dopant": "Ge", "codopant": "V", "share": 75}, "added_cations_1e14_per_cm2": {"Ge": 1.81, "V": 5.44}, "method": "Learned potentials made this structure. NEP89 quenched the two films, and PET-MAD relaxed them, and then, with every mass set to 25 u, melted the middle of the stack at 5000 K, held it at 3200 K for 4.5 ps, cooled it to 1400 K in 9 ps and then to 100 K, and relaxed it. r²SCAN at 500 eV (PAW, Γ point, dipole correction) then relaxed it for up to 12 steps, towards 0.12 eV/Å. Atoms tagged 0 stayed where the potentials put them, and those tagged 2 moved as one body. The undoped stacks' and crystalline oxides' values were calculated beforehand in the DFT code, with the same PAW files. A threshold shift is the vacuum step of a blank, which is the same stack with a layer of HfO₂, less this stack's.", "check_against_measurements": "This method missed its check: for six elements, differences between mean shifts were 0.32 V off, where 0.25 was allowed and predicting no change gives 0.44. That supports a large change's direction, and not its size. The other quantities are unchecked. No measured shift was compared for Ge. No measured shift was compared for V.", "limits": "There is no silicon channel, gate metal or fixed charge, and the layer was put at the interface by hand. The potentials have no explicit long-range electrostatics. PET-MAD's energies favour large dipoles more than r²SCAN's do, so it probably exaggerates differences between layers. The slab's free faces can set its gap. The melt's height is fixed by an assumed volume for each oxide, which the added thickness mostly repeats.", "note": "This is one small glass. Its step scatters from glass to glass by 0.6 to 1.2 V, depending on the layer, so only the mean of many is a prediction. A state's shares are as the DFT code divides it among the atoms, and another division would give other shares.", "zero_of_the_shifts": "The blank only adds HfO₂ to HfO₂, which should shift nothing, yet its vacuum step lies 0.26 ± 0.05 V from that of the stack with no layer, for an unknown cause. So the zero of these shifts is unsure by about that much, and those from the blank were mostly more negative than the measured ones.", "threshold_shift_of_all_cells_V": {"mean": -0.283, "standard_error": 0.065, "cells": 126, "mean_from_the_stack_with_no_layer": -0.012}, "r2SCAN": {"vacuum_step_hafnia_less_silica_eV": -0.488, "slab_gap_eV": 1.461, "highest_filled_state_shares": {"Si": 0.0, "O": 0.94, "Hf": 0.06, "V": 0.0, "Ge": 0.0}, "lowest_empty_state_shares": {"Si": 0.01, "O": 0.28, "Hf": 0.02, "V": 0.69, "Ge": 0.01}, "threshold_shift_V": -0.753, "largest_force_left_eV_per_angstrom": 0.117, "dopants": {"Ge": {"effective_coordination_number": 4.12, "oxygen_bond_angstrom": 1.776, "share_of_its_oxygens_on_Si": 0.75, "share_of_its_oxygens_on_Hf": 0.12}, "V": {"effective_coordination_number": 3.89, "oxygen_bond_angstrom": 1.713, "share_of_its_oxygens_on_Si": 0.41, "share_of_its_oxygens_on_Hf": 0.32}}, "Si_O_Si_bridges": 39, "oxygens_on_one_Si": 17, "O_O_bonds": 0}, "structure_from_the_learned_potentials": {"cell_angstrom": [10.5, 10.5, 30.0], "elements": "Si Si O O O O Si Si O Si Si Si O O Si O O O O O Si Si Si O Si Si O O Si Si O Si O O O O O Si Si O O O O O O O O O O O Si O Si O O O Si O O O Si O O O O O O O O Si Si O O O O O Hf Hf Hf O O O Hf O O O O O Hf O Hf O Hf O O O O Hf O O Hf O Hf Hf Hf O O Hf Hf O Hf O O O O O Hf O O O O O Hf Hf Hf O Hf O Hf O O O O O O Hf O O O O O Hf O Hf V O O O O O O O V O Ge O O O Ge O V O O O V O O V O V O", "tags": "111011101000100000101010100111110001000011100110010010100101111001100101112111111212122221212121122212221112112222121112212121122211112222221121111111111111111111111111111", "positions_angstrom": [[2.226, 1.386, 11.515], [7.987, 1.148, 9.265], [1.972, 5.732, 9.704], [2.651, 1.291, 7.332], [9.044, 0.622, 10.433], [7.986, 9.352, 12.528], [3.298, 8.824, 12.877], [8.625, 1.405, 6.222], [6.476, 7.125, 12.454], [2.862, 2.906, 7.262], [1.826, 6.92, 8.615], [10.411, 3.842, 6.173], [3.856, 7.348, 13.041], [6.499, 3.457, 7.496], [7.624, 4.631, 7.54], [4.256, 3.054, 6.341], [7.015, 5.874, 6.716], [8.949, 10.359, 5.8], [5.64, 9.586, 11.479], [7.37, 8.236, 5.674], [5.529, 1.537, 15.178], [3.783, 0.12, 7.37], [3.084, 4.597, 9.971], [3.461, 9.398, 6.338], [6.837, 8.517, 11.727], [7.291, 8.768, 8.88], [8.755, 1.414, 7.866], [7.674, 5.404, 14.016], [10.367, 3.161, 11.99], [7.808, 3.973, 10.419], [7.046, 1.123, 12.11], [3.748, 6.136, 14.075], [2.096, 7.242, 5.469], [6.136, 8.044, 7.99], [7.091, 1.838, 5.736], [2.293, 5.446, 13.978], [9.135, 4.276, 7.086], [0.604, 6.722, 5.956], [6.324, 7.329, 6.527], [3.176, 3.6, 8.721], [1.817, 0.949, 13.061], [3.034, 8.984, 11.302], [7.308, 2.495, 9.867], [7.843, 4.937, 9.104], [9.776, 2.42, 5.591], [7.454, 8.049, 10.293], [1.583, 8.396, 9.266], [1.421, 3.504, 6.756], [3.222, 7.095, 7.792], [9.36, 3.742, 10.866], [3.409, 7.758, 6.314], [8.639, 8.682, 7.921], [6.485, 5.561, 12.902], [4.869, 7.239, 5.805], [10.284, 9.874, 12.556], [10.0, 7.893, 5.692], [8.78, 8.806, 6.273], [1.717, 0.407, 10.305], [7.026, 10.352, 9.128], [6.924, 4.586, 11.65], [0.707, 5.211, 14.256], [5.083, 5.256, 13.734], [1.338, 2.761, 11.301], [5.224, 0.85, 7.145], [3.758, 9.966, 8.83], [0.164, 4.338, 13.018], [4.064, 4.65, 11.121], [0.204, 5.249, 5.336], [0.657, 6.54, 7.574], [2.547, 9.564, 9.883], [5.748, 2.313, 6.624], [9.61, 1.894, 12.73], [3.749, 6.805, 15.6], [6.361, 2.447, 21.015], [8.014, 2.41, 24.659], [9.165, 2.263, 16.83], [7.624, 6.078, 19.192], [4.736, 4.09, 20.669], [4.879, 7.528, 20.47], [3.328, 0.783, 18.573], [6.306, 7.72, 19.07], [2.764, 5.915, 24.652], [10.27, 7.563, 20.486], [10.456, 2.413, 24.602], [2.674, 9.173, 16.812], [8.016, 5.909, 24.654], [2.758, 9.414, 24.656], [10.41, 7.666, 22.645], [9.161, 7.662, 24.231], [8.159, 9.66, 17.137], [6.574, 9.41, 23.131], [1.022, 2.366, 21.01], [9.162, 0.659, 24.234], [1.023, 5.901, 21.065], [7.687, 4.157, 22.842], [10.391, 10.333, 15.253], [9.105, 5.745, 20.471], [3.908, 0.661, 24.232], [5.16, 0.66, 22.647], [7.689, 0.658, 22.845], [9.991, 0.561, 17.12], [5.16, 7.659, 22.645], [3.908, 7.663, 24.228], [3.91, 4.162, 24.233], [10.258, 0.731, 20.542], [6.308, 9.427, 21.032], [0.665, 0.163, 18.722], [1.324, 5.915, 23.125], [7.602, 9.425, 19.454], [6.377, 5.805, 20.838], [6.574, 5.909, 23.13], [7.688, 7.661, 22.843], [5.16, 4.16, 22.648], [10.411, 0.661, 22.646], [3.811, 9.362, 20.4], [10.457, 5.914, 24.599], [9.714, 4.15, 17.116], [8.669, 5.898, 16.658], [3.79, 2.384, 20.676], [2.438, 7.666, 22.837], [2.439, 0.664, 22.84], [3.51, 3.395, 17.15], [6.573, 2.407, 23.132], [7.519, 2.356, 19.357], [1.322, 9.415, 23.126], [9.07, 2.578, 20.574], [4.829, 0.687, 20.516], [10.452, 9.415, 24.601], [1.325, 2.414, 23.128], [2.763, 2.414, 24.657], [5.604, 3.503, 18.844], [1.018, 7.766, 18.984], [5.541, 5.44, 17.048], [3.841, 5.825, 20.461], [5.199, 9.41, 24.599], [9.161, 4.159, 24.229], [5.205, 2.41, 24.605], [5.207, 5.914, 24.605], [8.009, 9.41, 24.664], [2.439, 4.163, 22.842], [0.414, 4.145, 18.602], [0.039, 4.163, 20.543], [10.411, 4.16, 22.643], [2.163, 9.297, 19.145], [7.028, 9.296, 15.944], [0.473, 4.426, 15.626], [7.747, 8.047, 15.004], [3.75, 7.646, 18.46], [5.266, 1.887, 13.651], [10.25, 6.571, 14.335], [8.023, 4.164, 18.49], [6.066, 2.839, 16.028], [8.602, 0.505, 12.099], [5.524, 8.807, 16.59], [8.623, 6.473, 15.017], [6.243, 0.654, 19.069], [8.767, 7.732, 19.025], [1.155, 9.512, 20.964], [5.129, 0.587, 12.398], [8.764, 0.708, 18.961], [3.036, 1.654, 17.151], [3.856, 1.392, 11.423], [1.46, 1.515, 16.682], [4.174, 1.05, 15.956], [0.8, 10.187, 13.775], [4.229, 9.98, 13.518], [1.914, 8.851, 13.784], [3.872, 8.049, 16.838], [9.098, 9.464, 20.795], [5.219, 3.88, 17.2], [6.673, 0.334, 15.19]]}, "structure_after_r2SCAN": {"cell_angstrom": [10.5, 10.5, 30.0], "elements": "Si Si O O O O Si Si O Si Si Si O O Si O O O O O Si Si Si O Si Si O O Si Si O Si O O O O O Si Si O O O O O O O O O O O Si O Si O O O Si O O O Si O O O O O O O O Si Si O O O O O Hf Hf Hf O O O Hf O O O O O Hf O Hf O Hf O O O O Hf O O Hf O Hf Hf Hf O O Hf Hf O Hf O O O O O Hf O O O O O Hf Hf Hf O Hf O Hf O O O O O O Hf O O O O O Hf O Hf V O O O O O O O V O Ge O O O Ge O V O O O V O O V O V O", "tags": "111011101000100000101010100111110001000011100110010010100101111001100101112111111212122221212121122212221112112222121112212121122211112222221121111111111111111111111111111", "positions_angstrom": [[2.524, 1.312, 11.631], [8.076, 1.087, 9.285], [1.999, 5.72, 9.692], [2.651, 1.291, 7.332], [9.228, 0.486, 10.307], [8.388, 9.233, 12.4], [3.567, 8.525, 12.775], [8.625, 1.405, 6.222], [6.959, 7.02, 12.579], [2.862, 2.906, 7.262], [1.826, 6.92, 8.615], [10.411, 3.842, 6.173], [4.192, 7.099, 13.077], [6.499, 3.457, 7.496], [7.624, 4.631, 7.54], [4.256, 3.054, 6.341], [7.015, 5.874, 6.716], [8.949, 10.359, 5.8], [5.934, 9.429, 11.638], [7.37, 8.236, 5.674], [6.278, 1.12, 15.286], [3.783, 0.12, 7.37], [3.08, 4.56, 10.0], [3.461, 9.398, 6.338], [7.173, 8.388, 11.759], [7.291, 8.768, 8.88], [8.755, 1.414, 7.866], [8.228, 5.222, 14.069], [10.677, 3.136, 11.826], [8.096, 3.944, 10.373], [7.36, 1.008, 12.071], [4.247, 5.856, 14.086], [2.096, 7.242, 5.469], [6.136, 8.044, 7.99], [7.091, 1.838, 5.736], [2.854, 5.048, 14.058], [9.135, 4.276, 7.086], [0.604, 6.722, 5.956], [6.324, 7.329, 6.527], [3.176, 3.6, 8.721], [2.13, 0.944, 13.194], [3.411, 8.645, 11.166], [7.524, 2.472, 9.914], [7.843, 4.937, 9.104], [9.776, 2.42, 5.591], [7.533, 7.963, 10.236], [1.607, 8.374, 9.312], [1.421, 3.504, 6.756], [3.222, 7.095, 7.792], [9.706, 3.763, 10.67], [3.409, 7.758, 6.314], [8.639, 8.682, 7.921], [7.022, 5.446, 12.986], [4.869, 7.239, 5.805], [10.517, 9.994, 12.732], [10.0, 7.893, 5.692], [8.78, 8.806, 6.273], [1.947, 0.202, 10.589], [7.026, 10.352, 9.128], [7.358, 4.516, 11.696], [1.256, 4.836, 14.226], [5.612, 5.057, 13.72], [1.659, 2.657, 11.202], [5.224, 0.85, 7.145], [3.758, 9.966, 8.83], [0.604, 4.282, 12.854], [4.056, 4.588, 11.155], [0.204, 5.249, 5.336], [0.657, 6.54, 7.574], [2.694, 9.418, 9.946], [5.748, 2.313, 6.624], [9.868, 1.916, 12.531], [4.392, 6.46, 15.622], [7.433, 1.97, 21.076], [9.1, 1.907, 24.753], [9.942, 1.809, 17.186], [8.657, 5.626, 19.346], [5.805, 3.59, 20.77], [5.916, 7.034, 20.591], [4.221, 0.356, 18.734], [7.306, 7.233, 19.157], [3.85, 5.412, 24.746], [11.316, 7.064, 20.594], [11.542, 1.91, 24.696], [3.568, 8.787, 16.971], [9.102, 5.406, 24.748], [3.843, 8.911, 24.75], [11.495, 7.163, 22.739], [10.246, 7.159, 24.326], [8.973, 9.265, 17.245], [7.659, 8.907, 23.225], [2.064, 1.873, 21.079], [10.247, 0.156, 24.328], [2.092, 5.392, 21.147], [8.773, 3.654, 22.936], [11.031, 10.042, 15.387], [10.159, 5.264, 20.591], [4.994, 0.158, 24.326], [6.246, 0.157, 22.741], [8.775, 0.155, 22.94], [10.896, 0.13, 17.315], [6.246, 7.156, 22.739], [4.994, 7.16, 24.323], [4.996, 3.659, 24.327], [11.281, 0.233, 20.665], [7.349, 8.935, 21.138], [1.631, -0.367, 18.841], [2.41, 5.412, 23.22], [8.628, 8.919, 19.58], [7.426, 5.34, 20.972], [7.66, 5.406, 23.224], [8.774, 7.158, 22.938], [6.246, 3.658, 22.743], [11.497, 0.158, 22.74], [4.864, 8.869, 20.477], [11.542, 5.411, 24.693], [10.524, 3.717, 17.193], [9.377, 5.453, 16.742], [4.852, 1.896, 20.806], [3.524, 7.162, 22.931], [3.525, 0.162, 22.934], [4.334, 2.902, 17.308], [7.659, 1.904, 23.226], [8.553, 1.87, 19.38], [2.407, 8.912, 23.22], [10.126, 2.111, 20.57], [5.882, 0.199, 20.638], [11.538, 8.912, 24.695], [2.41, 1.91, 23.222], [3.848, 1.911, 24.751], [6.574, 3.044, 18.877], [2.062, 7.268, 19.096], [6.227, 5.003, 17.074], [4.908, 5.329, 20.528], [6.284, 8.907, 24.693], [10.247, 3.656, 24.323], [6.29, 1.907, 24.699], [6.292, 5.411, 24.699], [9.095, 8.908, 24.758], [3.524, 3.66, 22.936], [1.31, 3.769, 18.605], [1.109, 3.678, 20.604], [11.496, 3.656, 22.737], [3.176, 8.814, 19.265], [7.861, 8.964, 16.023], [0.954, 3.845, 15.447], [8.587, 7.755, 15.061], [4.72, 7.178, 18.501], [5.736, 1.49, 13.832], [10.924, 6.234, 14.503], [8.943, 3.758, 18.611], [6.854, 2.444, 16.051], [8.894, 0.44, 12.014], [6.38, 8.378, 16.618], [9.296, 6.103, 15.134], [7.239, 0.17, 19.153], [9.811, 7.264, 19.121], [2.209, 9.022, 21.073], [5.337, 0.37, 12.519], [9.756, 0.16, 19.133], [3.881, 1.181, 17.314], [4.157, 1.29, 11.544], [2.282, 1.068, 16.836], [5.041, 0.532, 16.166], [1.214, 10.052, 13.811], [4.336, 9.752, 13.499], [2.095, 8.584, 13.505], [4.723, 7.618, 16.9], [10.136, 8.947, 20.931], [6.032, 3.439, 17.288], [7.465, -0.03, 15.196]]}, "run_times": ["melt and quench of 2 cells with the learned potential PET-MAD, 64 runs (171 atoms): 2,425 to 5,981 s each on 4 vCPUs (AMD EPYC, Intel Xeon).", "r²SCAN relaxation, 128 runs (171 atoms): 120 to 1,253 s each on 16 vCPUs (AMD EPYC, Intel Xeon).", "HSE06 single point, 4 runs (171 atoms): 640 to 1,909 s each on 16 vCPUs (AMD EPYC, Intel Xeon)."]}